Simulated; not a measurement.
{"formula": "C17H14O3S", "space_group": "P-1", "property": "spin–orbit splittings at the band edges", "method": {"name": "r²SCAN with spin–orbit coupling", "program": "dft", "known_error": "In our tests on 11 semiconductors with no atom heavier than tellurium, r²SCAN's split-off energies were typically 5% under the measured ones (in Carrier and Wei, arXiv:cond-mat/0403409), while its gaps are usually too narrow, and its spin splittings have had only one test against measurement (Sakano et al., arXiv:1205.3005)."}, "notes": ["The bands, and so the gap, were made self-consistent with spin–orbit coupling, with no atom moved.", "The crystal has an inversion, which with time reversal keeps every level twofold, so no band's spins are split.", "Coordinates of k are in the reciprocal axes of the conventional cell.", "The remaining notes are on the crystal's structure and ground state.", "In a crystal of molecules, the gap in r²SCAN+rVV10 was typically 35 to 45% narrower than by G₀W₀ in our tests."], "structure": {"cell": {"a": 8.663, "b": 9.281, "c": 9.649, "alpha": 69.52, "beta": 71.73, "gamma": 82.59}, "sites": [["C", "2i", 0.0226, 0.325, 0.2102], ["C", "2i", 0.0595, 0.2816, 0.4699], ["C", "2i", 0.0719, 0.3074, 0.0658], ["C", "2i", 0.1161, 0.2643, 0.313], ["C", "2i", 0.2039, 0.8365, 0.0778], ["C", "2i", 0.2169, 0.228, 0.0238], ["C", "2i", 0.2261, 0.9094, 0.9229], ["C", "2i", 0.2522, 0.6808, 0.1296], ["C", "2i", 0.2625, 0.187, 0.2667], ["C", "2i", 0.2959, 0.8351, 0.8117], ["C", "2i", 0.3139, 0.1675, 0.1228], ["C", "2i", 0.3196, 0.6028, 0.0266], ["C", "2i", 0.3144, 0.9083, 0.6525], ["C", "2i", 0.344, 0.677, 0.8663], ["C", "2i", 0.3805, 0.8291, 0.5503], ["C", "2i", 0.4136, 0.5999, 0.7573], ["C", "2i", 0.4321, 0.6744, 0.6027], ["H", "2i", -0.0001, 0.3555, 0.9858], ["H", "2i", 0.0037, 0.1752, 0.5568], ["H", "2i", 0.0318, 0.626, 0.5264], ["H", "2i", 0.0894, 0.612, 0.7565], ["H", "2i", 0.1596, 0.3046, 0.5048], ["H", "2i", 0.1467, 0.8977, 0.1585], ["H", "2i", 0.2335, 0.6226, 0.2523], ["H", "2i", 0.2755, 0.0275, 0.6126], ["H", "2i", 0.3392, 0.1439, 0.3431], ["H", "2i", 0.3536, 0.4822, 0.0672], ["H", "2i", 0.3954, 0.8847, 0.428], ["H", "2i", 0.4274, 0.1074, 0.0876], ["H", "2i", 0.4518, 0.4804, 0.7985], ["H", "2i", 0.4862, 0.6151, 0.5194], ["O", "2i", 0.1676, 0.0602, 0.8692], ["O", "2i", 0.2137, 0.3288, 0.7363], ["O", "2i", 0.4439, 0.1575, 0.805], ["S", "2i", 0.2754, 0.2031, 0.8429]], "relaxed_in": "r²SCAN+rVV10", "starting_structure": "a measured one from the Crystallography Open Database"}, "values": {"r²SCAN_gap_without_the_coupling_eV": 3.14, "r²SCAN_gap_with_the_coupling_eV": 3.14, "valence_top_at": "zone-boundary point k = (0.5, 0.5, 0)", "conduction_bottom_at": "zone-boundary point k = (0.5, 0, 0)", "valence_spin_splitting_meV": 0, "valence_spin_splitting_coefficient_α_eV_Å": 0, "conduction_spin_splitting_meV": 0, "conduction_spin_splitting_coefficient_α_eV_Å": 0}, "ground_state": {"method": "r²SCAN+rVV10", "program": "dft", "energy_above_hull_meV_per_atom": 199, "magnetic_order": "none"}, "notes_on_the_results": {"notes": ["Without the coupling, neither edge is a threefold level that lies clear of the other bands, so no split-off energy is given."]}, "run_times": {"this_property": ["r²SCAN single point, 2 runs (70 atoms): 6 s (18 k-points) and 18 s (64 k-points) on 16 vCPUs (AMD EPYC).", "r²SCAN single point with band energies, 3 runs (70 atoms, 18 k-points): from 38 s (bands at 76 k-points) to 48 s (bands at 45 k-points) on 16 vCPUs, summing to 2.1 min.", "r²SCAN+SOC single point with band energies (70 atoms, 18 k-points, with a search for the band edges over many further k-points): 32 s on 16 vCPUs (Intel Xeon).", "Together these used 49 vCPU-minutes."]}}